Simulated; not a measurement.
{"material": "amorphous SiO₂/largely crystalline HfO₂ with an oxide layer of 50% Na and 50% Tc, at 10.9×10¹⁴ cations/cm²", "family": "thinner and thicker dipole layers between amorphous silica and largely crystalline hafnia", "design": {"dopant": "Na", "codopant": "Tc", "share": 50, "cations": 12}, "added_cations_1e14_per_cm2": {"Na": 5.44, "Tc": 5.44}, "method": "Learned potentials made this structure. NEP89 quenched the two films, and PET-MAD relaxed them, and then, with every mass set to 25 u, melted the middle of the stack at 5000 K, held it at 3200 K for 4.5 ps, cooled it to 1400 K in 9 ps and then to 100 K, and relaxed it. r²SCAN at 500 eV (PAW, Γ point, dipole correction) then relaxed it for up to 12 steps, towards 0.12 eV/Å. Atoms tagged 0 stayed where the potentials put them, and those tagged 2 moved as one body. The undoped stacks' and crystalline oxides' values were calculated beforehand in the DFT code, with the same PAW files. A threshold shift is the vacuum step of a blank, which is the same stack with a layer of HfO₂, less this stack's. In trials with Tc alone, at eight cations a cell, no chain of bonds joined the silica to the hafnia in 8 of 11 cells. The shift of such a cell is that of two separate faces with the oxide between them, and not of a bonded gate stack. The blank's layer has as many cations as this one. What HSE06 adds to the blank is taken from a blank with eight. No cell was tested for whether bonds still join the silica to the hafnia.", "check_against_measurements": "At this dose the method failed its check. With La, Al and Y, mean shifts from the blank were 0.37 V off, where predicting no shift gives 0.29, though the three came out in the measured order. From the stack with no layer, which wasn't the check's zero, they were 0.20 V off. The measured values were interpolated or scaled from other doses, and the other elements and quantities are unchecked at this one. No measured shift was compared for Na. No measured shift was compared for Tc.", "limits": "There is no silicon channel, gate metal or fixed charge, and the layer was put at the interface by hand. The potentials have no explicit long-range electrostatics. PET-MAD's energies favour large dipoles more than r²SCAN's do, so it probably exaggerates differences between layers. The slab's free faces can set its gap. The melt's height is fixed by an assumed volume for each oxide, which the added thickness mostly repeats.", "note": "This is one small glass. Its step scatters from glass to glass by 0.6 to 1.2 V, depending on the layer, so only the mean of many is a prediction. A state's shares are as the DFT code divides it among the atoms, and another division would give other shares.", "zero_of_the_shifts": "The blank only adds HfO₂ to HfO₂, which should shift nothing, yet its vacuum step lies 0.41 ± 0.05 V from that of the stack with no layer, for an unknown cause. So the zero of these shifts is unsure by about that much, and those from the blank were mostly more negative than the measured ones.", "left_out_of_the_mean_because": "the gap was under 0.2 eV", "r2SCAN": {"vacuum_step_hafnia_less_silica_eV": -2.472, "slab_gap_eV": 0.03, "highest_filled_state_shares": {"O": 0.95, "Si": 0.05, "Hf": 0.0, "Na": 0.0, "Tc": 0.0}, "lowest_empty_state_shares": {"O": 0.46, "Si": 0.0, "Hf": 0.03, "Na": 0.0, "Tc": 0.51}, "threshold_shift_V": 0.528, "largest_force_left_eV_per_angstrom": 0.111, "dopants": {"Na": {"effective_coordination_number": 4.46, "oxygen_bond_angstrom": 2.401, "share_of_its_oxygens_on_Si": 0.15, "share_of_its_oxygens_on_Hf": 0.35}, "Tc": {"effective_coordination_number": 4.12, "oxygen_bond_angstrom": 1.736, "share_of_its_oxygens_on_Si": 0.04, "share_of_its_oxygens_on_Hf": 0.42}}, "Si_O_Si_bridges": 47, "oxygens_on_one_Si": 2, "O_O_bonds": 0}, "structure_from_the_learned_potentials": {"cell_angstrom": [10.5, 10.5, 32.0], "elements": "O O O O O Si Si O O O O O O O Si O O Si O O O Si Si Si Si O O Si O O O Si O Si O O O O O O O Si O O O Si O Si O O Si Si O O Si O Si O O Si Si O O O Si O Si O O Si O Si Hf Hf Hf Hf Hf O O O O Hf O O Hf O Hf Hf Hf O O O O Hf O Hf O O O O O O O O O O O O O O O Hf Hf O Hf O Hf O O O Hf O Hf O O O O Hf O Hf O Hf Hf Hf O O O O O O O O O Hf Na Tc O O O O Tc Na O Tc Tc O Na Tc O O Na O O O O O O Tc O O O O O Na O O O Na O O", "tags": "111011110011111000011110100010110000011011011000010000010010110001100001212121212122212122111222111222212211211212212212111122111111212212212211111111111111111111111111111111111111", "positions_angstrom": [[2.899, 8.692, 12.87], [2.613, 9.783, 10.481], [2.173, 4.604, 10.05], [6.349, 4.383, 5.777], [7.079, 8.951, 9.383], [3.411, 7.113, 12.676], [1.824, 4.584, 11.617], [4.65, 7.206, 11.602], [3.03, 7.819, 6.13], [0.044, 4.913, 8.508], [10.299, 0.29, 9.989], [8.003, 3.527, 12.107], [9.062, 2.862, 16.117], [6.085, 5.101, 11.571], [2.396, 10.006, 12.014], [4.617, 9.996, 6.298], [5.6, 1.878, 5.784], [1.66, 4.864, 8.564], [2.139, 3.711, 7.532], [2.224, 6.066, 12.193], [7.333, 7.554, 11.563], [6.484, 3.533, 11.502], [2.542, 9.842, 8.843], [7.954, 4.515, 6.042], [6.048, 6.606, 11.017], [3.749, 8.804, 8.478], [10.024, 2.492, 7.463], [2.183, 3.877, 5.911], [6.442, 2.928, 9.994], [4.959, 3.397, 7.857], [0.796, 10.15, 12.379], [9.485, 3.211, 11.498], [3.728, 3.622, 5.481], [8.817, 10.15, 6.178], [9.662, 0.844, 5.446], [1.021, 2.878, 5.316], [1.15, 9.013, 8.476], [5.339, 2.688, 12.347], [6.25, 6.561, 9.404], [2.187, 6.271, 7.969], [0.23, 4.226, 11.861], [3.853, 2.239, 11.776], [5.723, 0.973, 8.256], [9.505, 8.343, 9.881], [2.618, 0.751, 8.172], [6.803, 7.678, 8.328], [1.872, 5.429, 5.502], [10.202, 9.527, 8.96], [5.679, 7.827, 7.16], [3.287, 0.834, 12.469], [5.149, 3.364, 6.229], [10.038, 2.383, 5.835], [9.385, 9.998, 7.679], [8.171, 4.303, 7.657], [5.798, 0.552, 6.674], [4.045, 2.106, 10.164], [9.48, 3.697, 8.405], [8.848, 3.365, 5.295], [9.829, 1.748, 12.1], [4.233, 8.568, 6.964], [8.103, 8.684, 10.634], [9.275, 3.153, 9.903], [7.244, 10.468, 6.294], [8.555, 5.945, 5.525], [9.135, 7.288, 6.244], [2.769, 3.391, 12.212], [5.237, 2.317, 9.042], [8.223, 7.359, 7.603], [0.26, 7.228, 6.422], [1.817, 6.752, 6.458], [8.934, 8.699, 5.443], [10.007, 0.246, 11.573], [0.89, 1.266, 26.268], [10.324, 4.577, 22.572], [3.485, 3.016, 25.184], [2.455, 1.57, 21.963], [8.733, 6.516, 25.16], [8.849, 3.052, 23.055], [2.368, 4.765, 24.888], [6.076, 3.012, 22.837], [7.613, 4.767, 24.876], [3.676, 7.874, 18.42], [4.856, 3.02, 26.657], [7.298, 10.01, 26.694], [6.15, 1.265, 26.28], [0.776, 2.756, 22.281], [3.486, 6.518, 25.181], [4.736, 4.602, 22.588], [8.731, 10.016, 25.159], [2.042, 3.014, 26.705], [9.77, 0.615, 20.369], [9.207, 6.545, 23.082], [9.24, 8.938, 15.714], [6.15, 4.766, 26.277], [10.1, 3.016, 26.635], [0.894, 4.764, 26.27], [4.222, 7.758, 20.437], [5.899, 9.526, 22.23], [10.0, 9.477, 18.349], [4.895, 1.272, 24.698], [4.895, 8.266, 24.697], [7.299, 6.516, 26.691], [2.041, 6.516, 26.697], [3.599, 10.39, 23.005], [7.614, 8.266, 24.873], [10.142, 1.27, 24.679], [4.531, 1.554, 21.126], [3.484, 2.909, 23.122], [10.143, 8.27, 24.68], [1.93, 2.615, 19.893], [6.132, 0.397, 19.517], [6.152, 8.264, 26.275], [2.592, 6.261, 20.758], [7.298, 3.017, 26.693], [0.894, 8.267, 26.268], [6.292, 5.244, 21.558], [3.483, 10.019, 25.18], [4.854, 10.019, 26.652], [4.747, 5.093, 15.945], [2.039, 10.017, 26.701], [8.042, 1.273, 19.47], [3.872, 6.564, 22.961], [5.663, 0.999, 22.677], [8.988, 9.921, 23.104], [10.101, 6.517, 26.635], [4.854, 6.518, 26.657], [9.101, 4.705, 21.071], [4.163, 8.506, 22.318], [1.16, 6.078, 22.354], [0.849, 9.633, 20.212], [0.867, 5.084, 19.916], [0.231, 7.869, 22.699], [8.731, 3.017, 25.16], [9.67, 1.139, 22.414], [2.367, 1.268, 24.885], [10.142, 4.764, 24.682], [5.602, 10.318, 15.88], [2.369, 8.27, 24.887], [4.893, 4.771, 24.697], [2.062, 8.326, 21.667], [10.098, 10.022, 26.634], [7.614, 1.266, 24.882], [5.541, 7.107, 17.466], [7.46, 3.656, 21.448], [7.868, 8.733, 13.819], [4.392, 0.796, 19.322], [3.793, 6.584, 14.132], [7.258, 3.059, 19.515], [3.487, 7.802, 16.28], [8.6, 9.835, 11.742], [6.891, 0.94, 15.962], [9.406, 6.421, 19.588], [0.579, 7.287, 16.803], [4.948, 6.781, 15.808], [0.07, 8.909, 16.782], [3.494, 4.616, 21.075], [5.834, 4.065, 17.796], [0.863, 3.592, 18.968], [1.287, 9.898, 16.108], [4.268, 2.162, 18.366], [7.656, 8.182, 22.251], [7.608, 1.367, 21.537], [10.222, 5.155, 15.011], [1.9, 8.653, 18.841], [9.902, 2.679, 18.891], [2.746, 0.308, 20.177], [10.025, 8.257, 20.912], [9.107, 4.562, 16.173], [4.167, 9.939, 18.224], [2.958, 6.126, 18.785], [7.791, 0.681, 14.55], [7.826, 0.69, 17.455], [7.533, 5.15, 15.898], [3.372, 9.813, 15.122], [9.586, 5.074, 17.768], [1.546, 3.758, 17.426], [6.188, 2.481, 15.993], [1.927, 5.706, 15.66], [0.986, 0.136, 22.144], [6.184, 7.408, 14.815]]}, "structure_after_r2SCAN": {"cell_angstrom": [10.5, 10.5, 32.0], "elements": "O O O O O Si Si O O O O O O O Si O O Si O O O Si Si Si Si O O Si O O O Si O Si O O O O O O O Si O O O Si O Si O O Si Si O O Si O Si O O Si Si O O O Si O Si O O Si O Si Hf Hf Hf Hf Hf O O O O Hf O O Hf O Hf Hf Hf O O O O Hf O Hf O O O O O O O O O O O O O O O Hf Hf O Hf O Hf O O O Hf O Hf O O O O Hf O Hf O Hf Hf Hf O O O O O O O O O Hf Na Tc O O O O Tc Na O Tc Tc O Na Tc O O Na O O O O O O Tc O O O O O Na O O O Na O O", "tags": "111011110011111000011110100010110000011011011000010000010010110001100001212121212122212122111222111222212211211212212212111122111111212212212211111111111111111111111111111111111111", "positions_angstrom": [[2.926, 8.669, 12.836], [2.62, 9.793, 10.473], [2.184, 4.595, 10.042], [6.349, 4.383, 5.777], [7.069, 8.958, 9.371], [3.433, 7.104, 12.584], [1.821, 4.572, 11.603], [4.65, 7.207, 11.499], [3.03, 7.819, 6.13], [0.044, 4.913, 8.508], [10.318, 0.288, 9.979], [8.005, 3.494, 12.117], [9.316, 2.877, 15.78], [6.112, 5.102, 11.571], [2.403, 9.998, 12.005], [4.617, 9.996, 6.298], [5.6, 1.878, 5.784], [1.66, 4.864, 8.564], [2.139, 3.711, 7.532], [2.23, 6.06, 12.168], [7.338, 7.56, 11.537], [6.49, 3.526, 11.502], [2.539, 9.834, 8.841], [7.954, 4.515, 6.042], [6.07, 6.595, 10.99], [3.749, 8.804, 8.478], [10.024, 2.492, 7.463], [2.183, 3.877, 5.911], [6.441, 2.927, 9.995], [4.959, 3.397, 7.857], [0.803, 10.123, 12.364], [9.487, 3.206, 11.488], [3.728, 3.622, 5.481], [8.817, 10.15, 6.178], [9.662, 0.844, 5.446], [1.021, 2.878, 5.316], [1.15, 9.013, 8.476], [5.34, 2.685, 12.345], [6.279, 6.539, 9.384], [2.187, 6.271, 7.969], [0.229, 4.228, 11.841], [3.856, 2.236, 11.77], [5.723, 0.973, 8.256], [9.506, 8.337, 9.87], [2.605, 0.748, 8.17], [6.803, 7.678, 8.328], [1.872, 5.429, 5.502], [10.202, 9.527, 8.96], [5.679, 7.827, 7.16], [3.3, 0.822, 12.463], [5.149, 3.364, 6.229], [10.038, 2.383, 5.835], [9.385, 9.998, 7.679], [8.171, 4.303, 7.657], [5.798, 0.552, 6.674], [4.049, 2.095, 10.161], [9.48, 3.697, 8.405], [8.848, 3.365, 5.295], [9.871, 1.751, 12.081], [4.233, 8.568, 6.964], [8.105, 8.689, 10.609], [9.258, 3.151, 9.898], [7.244, 10.468, 6.294], [8.555, 5.945, 5.525], [9.135, 7.288, 6.244], [2.765, 3.38, 12.2], [5.24, 2.319, 9.04], [8.223, 7.359, 7.603], [0.26, 7.228, 6.422], [1.817, 6.752, 6.458], [8.934, 8.699, 5.443], [10.024, 0.248, 11.559], [1.084, 1.19, 25.991], [10.51, 4.512, 22.293], [3.678, 2.941, 24.906], [2.632, 1.528, 21.652], [8.927, 6.44, 24.883], [9.03, 2.988, 22.774], [2.562, 4.689, 24.61], [6.274, 2.946, 22.561], [7.807, 4.691, 24.598], [3.858, 7.86, 18.155], [5.049, 2.945, 26.379], [7.491, 9.935, 26.416], [6.343, 1.189, 26.002], [0.971, 2.706, 22.019], [3.679, 6.442, 24.903], [4.925, 4.529, 22.298], [8.925, 9.94, 24.882], [2.236, 2.938, 26.427], [9.97, 0.597, 20.099], [9.392, 6.473, 22.803], [9.402, 9.07, 15.46], [6.344, 4.69, 25.999], [10.293, 2.94, 26.358], [1.088, 4.688, 25.993], [4.42, 7.731, 20.175], [6.071, 9.482, 21.965], [10.191, 9.513, 18.095], [5.088, 1.197, 24.421], [5.089, 8.191, 24.419], [7.492, 6.44, 26.414], [2.234, 6.441, 26.42], [3.786, 10.353, 22.713], [7.808, 8.19, 24.595], [10.336, 1.194, 24.401], [4.738, 1.514, 20.798], [3.704, 2.807, 22.834], [10.336, 8.194, 24.403], [2.123, 2.568, 19.643], [6.313, 0.301, 19.167], [6.345, 8.188, 25.998], [2.804, 6.207, 20.473], [7.492, 2.942, 26.416], [1.088, 8.191, 25.99], [6.465, 5.15, 21.237], [3.677, 9.944, 24.902], [5.048, 9.944, 26.374], [5.009, 5.088, 15.792], [2.233, 9.941, 26.423], [8.232, 1.188, 19.183], [4.064, 6.487, 22.668], [5.807, 0.953, 22.401], [9.197, 9.839, 22.822], [10.294, 6.442, 26.357], [5.048, 6.442, 26.379], [9.301, 4.628, 20.78], [4.337, 8.454, 22.05], [1.331, 6.01, 22.032], [1.033, 9.585, 19.942], [1.102, 5.035, 19.591], [0.408, 7.808, 22.417], [8.925, 2.941, 24.883], [9.85, 1.073, 22.137], [2.56, 1.193, 24.608], [10.336, 4.689, 24.405], [5.87, 10.374, 15.526], [2.563, 8.194, 24.61], [5.086, 4.695, 24.42], [2.245, 8.272, 21.428], [10.292, 9.946, 26.356], [7.807, 1.19, 24.604], [5.752, 7.242, 17.169], [7.656, 3.581, 21.158], [7.945, 8.758, 13.691], [4.579, 0.749, 19.011], [3.923, 6.519, 13.996], [7.484, 2.974, 19.22], [3.639, 7.772, 16.063], [8.606, 9.847, 11.706], [7.144, 1.013, 15.639], [9.656, 6.353, 19.321], [0.704, 7.345, 16.501], [5.137, 6.768, 15.562], [0.24, 8.976, 16.508], [3.666, 4.542, 20.796], [6.04, 3.986, 17.584], [1.092, 3.533, 18.659], [1.482, 9.971, 15.9], [4.477, 2.145, 18.091], [7.848, 8.136, 21.96], [7.788, 1.297, 21.246], [10.49, 5.185, 14.748], [2.05, 8.537, 18.605], [10.139, 2.62, 18.571], [2.93, 0.246, 19.886], [10.205, 8.218, 20.636], [9.385, 4.569, 15.902], [4.263, 9.961, 17.85], [3.224, 6.074, 18.5], [8.081, 0.769, 14.256], [8.053, 0.722, 17.139], [7.819, 5.209, 15.721], [3.602, 9.89, 15.016], [9.947, 4.994, 17.501], [1.83, 3.658, 17.14], [6.452, 2.554, 15.684], [2.16, 5.682, 15.627], [1.175, 0.096, 21.863], [6.346, 7.351, 14.519]]}, "run_times": ["melt and quench of 2 cells with the learned potential PET-MAD, 64 runs (180 atoms): 3,535 to 6,091 s each on 4 vCPUs (AMD EPYC).", "r²SCAN relaxation, 128 runs (180 atoms): 208 to 1,401 s each on 16 vCPUs (AMD EPYC, Intel Xeon).", "HSE06 single point (180 atoms): 2,008 s on 16 vCPUs (AMD EPYC)."]}